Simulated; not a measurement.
{"formula": "CsBiMgI6", "space_group": "P312", "property": "refractive index and optical absorption", "method": {"name": "r²SCAN+rVV10 by independent particles, moved to HSE06's gap, without excitons, local fields, phonons or spin–orbit coupling", "program": "dft", "known_error": "In our tests on 54 crystals with direct gaps over 1.2 eV, it missed the refractive index measured below the gap by 3% on average, while Abbe numbers were about a quarter too high, and absorption near the edge was often only half the measured."}, "notes": ["The onsets share the error of HSE06's gap. In our tests on 56 compounds of Tl, Pb or Bi, HSE06 without spin–orbit coupling missed the measured gap by 0.5 eV on average, and was usually too wide.", "Coordinates of k are in the reciprocal axes of the conventional cell.", "The remaining notes are on the crystal's structure and ground state.", "Without spin–orbit coupling, the gap in r²SCAN+rVV10 of a compound of Pb, Bi or Po can be far wider than the real one, as it is in PbTe and Bi₂Te₃.", "With spin–orbit coupling a gap in r²SCAN+rVV10 is usually too narrow, so it needn't be nearer the real one than the gap without."], "caution": "Some of these results are doubtful; see the notes after them.", "values": {"refractive_index_at_long_wavelengths": 2.09, "electronic_permittivity": 4.36, "refractive_index_at_589_nm": 2.22, "refractive_index_at_589_nm_by_polarisation": {"across c": 2.25, "along c": 2.16}, "birefringence_at_long_wavelengths": 0.064, "birefringence_at_589_nm": 0.092, "abbe_number": 10, "onset_of_direct_absorption_at_1_per_μm_eV": 3.68, "onset_above_band_gap_eV": 0.03, "onset_of_direct_absorption_at_10_per_μm_eV": 3.74, "direct_absorption_at_589_nm_per_μm": 0, "efficiency_of_an_ideal_solar_cell_0.5_μm_thick_by_direct_absorption_percent": 0.6}, "structure": {"cell": {"a": 7.677, "c": 8.537}, "sites": [["Cs", "1a", 0, 0, 0], ["Bi", "1d", "1/3", "2/3", 0.5], ["Mg", "1f", "2/3", "1/3", 0.5], ["I", "6l", 0.3716, 0.0158, 0.2968]], "relaxed_in": "r²SCAN+rVV10", "starting_structure": "a calculated one from the Alexandria database"}, "ground_state": {"method": "r²SCAN+rVV10", "program": "dft", "energy_above_hull_meV_per_atom": 57, "magnetic_order": "none"}, "notes_on_the_results": {"notes": ["Every transition is moved up by 0.43 eV, which makes the least direct gap 3.68 eV, as in HSE06. The band gap in HSE06 is 3.65 eV, and without phonons nothing is absorbed between the two.", "The transition across r²SCAN+rVV10's least direct gap, at a point near k = (0.63, −0.31, 0.26), is allowed: its Kane energy 2|p|²/m is 1.36 eV, as a mean over polarisations (2.0 across c and 0.01 along c).", "The polarisations' onsets lie close together: their spread, from where one reaches 1 per μm to where all do, is 0.04 eV.", "Up to 11 eV, the mean ε₂, smoothed by 0.1 eV, has peaks of 11 at 4.1 eV, 7.5 at 4.7 eV and 5.1 at 8.1 eV.", "Spin–orbit coupling, which is left out, narrows the least direct gap by 1.22 eV, and may move the onsets by as much. The Abbe number would be lower, with the edge so near to blue light. A solar cell's efficiency could be far from this one."]}, "run_times": {"this_property": ["HSE06 single point with band energies (9 atoms, 3×3×3 k-mesh, bands at 6 k-points): 2.8 min on 16 vCPUs (Intel Xeon).", "r²SCAN+rVV10 single point with independent-particle optics (9 atoms, 4×4×4 k-mesh, 139 bands, k·p interpolation between the k-points): 2.7 min on 4 vCPUs (Intel Xeon).", "r²SCAN+rVV10 single point with independent-particle optics (9 atoms, 4×4×4 k-mesh, 1 k-point for the optics, 27 empty bands): 44 s on 4 vCPUs (Intel Xeon).", "Together these used 58 vCPU-minutes."]}}